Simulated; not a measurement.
{"formula": "Ca3SnO", "space_group": "Pm-3m", "property": "point defect", "of": {"defect": "interstitial Ca"}, "method": {"name": "HSE06 supercell at one k-point, with the atoms held where r²SCAN left them after a search in PBEsol, and corrected for its size", "program": "VASP 6.6.1, with our DFT code for the band gap and the permittivities, and pydefect 0.10.1 for the correction", "known_error": "This sort of defect wasn't checked systematically, but donors' levels deeper than 0.1 eV were 0.3 eV from measured ones on average, and anion vacancies' 0.5 eV."}, "notes": ["Charges from +2 to 0 were calculated, in a supercell of 50 atoms whose images lie 10.8 Å apart. There, at one mean-value k-point, away from Γ, VASP relaxed eight defect structures with PBEsol, and then, with r²SCAN, the best at each charge that the defect held. A relaxation stops, often at its first step in the second functional, once it is predicted to gain under 4 meV more in the first or 8 meV in the second, and that gain is counted. One that runs out of steps may have up to 50 meV left. The size correction (after Kumagai and Oba) uses a static permittivity of 26, from our DFT code's perturbation theory with r²SCAN. That functional gives this crystal a direct gap of only 0.14 eV, so the permittivity is a rough one, from a coarse k-mesh that avoids the points of high symmetry.", "A shallow level's depth isn't the hybrid's own, since the model takes its mass and permittivity from the study in r²SCAN.", "The values leave out spin–orbit coupling.", "The remaining notes are on the crystal's structure and ground state.", "With spin–orbit coupling a gap in r²SCAN is usually too narrow, so it needn't be nearer the real one than the gap without."], "caution": "Some of these results are doubtful; see the notes after them.", "structure": {"cell": {"a": 4.817}, "sites": [["Ca", "3c", 0, 0.5, 0.5], ["Sn", "1a", 0, 0, 0], ["O", "1b", 0.5, 0.5, 0.5]], "relaxed_in": "r²SCAN", "starting_structure": "a measured one from the Crystallography Open Database"}, "values": {"host_band_gap_eV": 0.37, "stable_charges": [2, 1, 0], "further_charges_may_be_stable": true, "transition_levels": [{"charges": "+2/+1", "above_valence_band_eV": 0.36, "below_conduction_band_eV": 0.01, "kind": "shallow donor"}, {"charges": "+1/0", "above_valence_band_eV": 0.37, "below_conduction_band_eV": 0.0, "kind": "shallow donor"}]}, "ground_state": {"method": "r²SCAN", "program": "our DFT code", "energy_above_hull_meV_per_atom": 0, "magnetic_order": "none"}, "notes_on_the_results": {"notes": ["VASP then ran HSE06 on three of the defect's structures and on the perfect cell, with the atoms held. Those are the states that were stable in r²SCAN or might become so, and the hybrid hasn't tested any other charge. The valence-band top is the perfect cell's highest level, moved by r²SCAN's step from its k-point to the true top, and the gap of 0.4 eV is HSE06's by our DFT code.", "As the Fermi level rises through the gap, the defect's charge goes from +2 to +1, then 0. (+2/+1) is shallow: no deeper state of its electron was found, and a hydrogen-like model with a calculated band mass of 0.14 free-electron masses binds it by roughly 0.011 eV. (+1/0) is shallow: no deeper state of its electron was found, and a hydrogen-like model with a calculated band mass of 0.14 free-electron masses binds it by under 0.01 eV. No negative state was found to be stable in the gap.", "Counting from the valence-band top, the study from r²SCAN's energies, in the same gap, has (+2/+1) at 0.32 eV; (+1/0) not settled. That study's energy at a charge of +1 isn't plain r²SCAN's, whose self-interaction tends to spread a carrier. The trapped electron's energy is taken from its orbital, as calculated in the same structure without that carrier. Not all of that study's levels are settled.", "At a charge of +2, it has 2 O at 2.41 Å, 1 Ca at 2.51 Å and 2 Sn at 2.86 to 2.92 Å, and one Ca atom has moved 1.3 Å away from it.", "No run was made at a negative charge, since the search stops where PBEsol shows no level of the defect's own for more electrons, so such a state isn't ruled out.", "Only its likeliest places were calculated, so a lower one may have been missed. With so narrow a gap in r²SCAN the bands are far from parabolic, so the band mass is rough, and so is a shallow level's depth. Only the nearest neighbours are listed, so longer bonds may be left out.", "The remaining notes are on the crystal's structure and ground state.", "In r²SCAN, a gap as narrow as this crystal's is often half the real one, or less."]}, "run_times": {"this_property": ["Our DFT code, HSE06 single point (5 atoms, 128 k-points): 9 s on 16 vCPUs (AMD EPYC).", "Our DFT code, HSE06 single point with band energies, 4 runs (5 atoms, 128 k-points, bands at 2 k-points): 16 to 19 s each on 16 vCPUs (AMD EPYC), summing to 69 s.", "Our DFT code, r²SCAN single point with band energies (5 atoms, 256 k-points, bands at 4 k-points): 5 s on 4 vCPUs (AMD EPYC).", "Our DFT code, r²SCAN DFPT permittivity and Born charges with their ground state (5 atoms, 5×5×5 k-mesh): 31 s on 4 vCPUs (AMD EPYC).", "Our DFT code, r²SCAN DFPT Γ-point phonons with their ground state (5 atoms, 5×5×5 k-mesh): 1.7 min on 4 vCPUs (AMD EPYC).", "pydefect, finite-size charge corrections, 13 runs: 2 to 3 s each on 4 vCPUs (AMD EPYC), summing to 27 s.", "Its runs, timed or not, include those on the perfect crystal, and the semilocal search for the defect's structures."]}}